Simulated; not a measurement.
{"formula": "K2MnHfSe4", "space_group": "P2/m", "property": "effective masses", "method": {"name": "r²SCAN+rVV10 without spin–orbit coupling or phonons, as the bare bands' conductivity masses, averaged over each edge's carriers at 300 K", "program": "The DFT code and BoltzTraP2 26.3.1", "known_error": "We have no test on magnets, whose masses depend strongly on the functional."}, "notes": ["A carrier's mass is the harmonic mean over directions.", "The distance to the next band is the least at one k-point, among the states within 0.1 eV of the edge.", "The moments are held in their order, which a real crystal may have lost at 300 K. Another order, even of nearly the same energy, can halve or double a heavy mass.", "The remaining notes are on the crystal's structure and ground state.", "Without a U, the gap in r²SCAN+rVV10 of a compound with moments on an open d shell can be several times too narrow.", "r²SCAN+rVV10 can choose the wrong magnetic order, or give one to a crystal that really has none."], "caution": "Some of these results are doubtful; see the notes after them.", "values": {"electron_mass_mₑ": 0.54, "electron_masses_by_direction_mₑ": {"along b": 0.22, "along [101]": 1.1, "at 8° from [10−1]": 29}, "electron_density_of_states_mass_mₑ": 1.4, "effective_density_of_conduction_states_at_300_K_per_cm3": 4.1e+19, "distance_to_the_next_conduction_band_of_its_spin_eV": 0.43, "hole_mass_mₑ": 1.5, "hole_masses_by_direction_mₑ": {"along b": 0.57, "at 3° from the normal to the bc plane": 4.0, "at 3° from c": 15}, "hole_density_of_states_mass_mₑ": 3.4, "effective_density_of_valence_states_at_300_K_per_cm3": 1.6e+20, "distance_to_the_next_valence_band_of_its_spin_eV": 0.37}, "structure": {"cell": {"a": 6.907, "b": 3.944, "c": 7.827, "beta": 107.26}, "sites": [["K", "1a", 0, 0, 0], ["K", "1e", 0.5, 0.5, 0], ["Mn", "1f", 0, 0.5, 0.5], ["Hf", "1g", 0.5, 0, 0.5], ["Se", "2m", 0.2368, 0, 0.6914], ["Se", "2n", 0.2755, 0.5, 0.3]], "relaxed_in": "r²SCAN+rVV10", "starting_structure": "a calculated one from the Alexandria database"}, "ground_state": {"method": "r²SCAN+rVV10", "program": "dft", "energy_above_hull_meV_per_atom": 22, "magnetic_order": "antiferromagnetic"}, "notes_on_the_results": {"notes": ["The gap of these bands, 0.72 eV, is well under HSE06's, 1.36, so a light band's mass is probably too light.", "The magnetic cell is twice as large as the crystal's primitive cell. That folds the bands, so the next band can be the same one, brought from another wavevector."]}, "run_times": {"this_property": ["r²SCAN+rVV10 single point with band energies, 7 runs (16 atoms, 120 k-points, spin-polarised): from 46 s (bands at 1 k-point) to 3.1 min (bands at 320 k-points) on 16 vCPUs (Intel Xeon), summing to 11 min.", "BoltzTraP2, band interpolation and Boltzmann transport (16 atoms, 6 bands, 755 irreducible k-points): 34 s on 4 vCPUs (Intel Xeon).", "Together these used 3.0 vCPU-hours."]}}